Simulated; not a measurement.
{"formula": "CsTl(SO4)2", "space_group": "P-3", "property": "lattice thermal conductivity", "of": {"temperature_K": 300}, "method": {"name": "the phonons' Boltzmann equation with three-phonon, four-phonon and isotope scattering, and wave-like tunnelling between branches, on forces from r²SCAN", "program": "The DFT code, phono3py 4.13 and FourPhonon 1.3, with our own scripts for the force constants", "known_error": "In our tests near 300 K, some in PBEsol, crystals that were too anharmonic for this method or had imaginary modes came out at 0.3 to 4 times the measured value."}, "notes": ["The crystal is taken as perfectly ordered, and any mixing of its elements on one kind of site, as in a solid solution, would usually lower the conductivity, and greatly if their masses differ widely.", "An element's sites are numbered in the order in which the structure lists them.", "Wavevectors q are in the reciprocal axes of the conventional cell.", "The vibrations are calculated without spin–orbit coupling, which can shift them with such heavy atoms.", "The remaining notes are on the crystal's structure and ground state.", "The gap in r²SCAN is typically 20 to 30% too narrow, by our tests."], "caution": "Some of these results are doubtful; see the notes after them.", "values": {"conductivity_W_per_m_K": null}, "structure": {"cell": {"a": 5.01, "c": 9.06}, "sites": [["Cs", "1a", 0, 0, 0], ["Tl", "1b", 0, 0, 0.5], ["S", "2d", "1/3", "2/3", 0.2943], ["O", "2d", "1/3", "2/3", 0.1339], ["O", "6g", 0.0583, 0.3806, 0.3497]], "relaxed_in": "r²SCAN", "starting_structure": "a calculated one, made by putting other elements into a structure from the Materials Project or the Crystallography Open Database and relaxing it with the learned potential PET-OMat"}, "ground_state": {"method": "r²SCAN", "program": "dft", "energy_above_hull_meV_per_atom": 0, "magnetic_order": "none"}, "notes_on_the_results": {"notes": ["The conductivity isn't settled, since the calculation gives its phonons a mean width of 28.7% of their frequencies, counting none as over 100%, which is too wide for the method, whose limit is 8%. That width may be the method's error, since the crystal has stiff bonds, with phonons up to 1252 cm⁻¹, and where such bonds swing, as in a molecular ion, this method can overstate four-phonon scattering. Without four-phonon scattering, whose calculated rates are unsure once they are so high, the mean width would be 7.2%. The fitted force constants give no imaginary phonon.", "The solution itself came to 0.50 W/(m K), as a mean over directions. That and the figures below may be far off, and count as no values. In our tests, crystals that were too anharmonic mostly came out at 0.4 to 0.9 times their measured conductivities, but CuI at 4 times. The force constants were fitted to the forces in 118 randomly displaced supercells, with Born charges found by perturbation theory with r²SCAN.", "By direction, the solution came to 0.52 W/(m K) in the plane of a and b, and 0.48 along c.", "The heat capacity is 1.72 MJ/(m³ K). In displacements as large as classical thermal motion's, the cubic forces are 14% of the harmonic ones. The strongest bonds set that figure, which says little of a loosely held atom. Over all the modes, most of which carry little heat, the phonons' widths are on average 28.7% of their frequencies, and would be 7.2% without four-phonon scattering. Four-phonon collisions make 66% of the scattering of those that carry the heat.", "Half of the heat is carried by phonons below 57 cm⁻¹, and nine tenths below 298, in a spectrum that reaches 1252 and whose widest gap runs from 627 to 977. Half is carried by free paths of over 0.46 nm, in modes that hold 6.7% of the heat capacity. Half is carried by phonons that are faster than 1.4 km/s, and half by those that live longer than 0.36 ps. These medians follow whichever modes still carry the heat, so more scattering can raise them.", "By frequency, in steps of 200 cm⁻¹ from zero, the shares of the heat are 79, 11, 2, 3, 0 and 4%, with 1% above 1200. By branch, counted from the lowest at each wavevector, the first 6 carry 10, 14, 17, 9, 6 and 8%, and the other 30 together 36%.", "These are the 8 modes with the largest shares of the heat on this mesh of 847 wavevectors, each with its number of equivalent wavevectors, its frequency, speed and lifetime, and their joint share: branch 3 at q = (1/11, 0, 0), ×6, 24 cm⁻¹, 3.2 km/s, 1.2 ps, 3.4%; branch 2 at q = (1/11, 0, 0), ×6, 13 cm⁻¹, 1.5 km/s, 3.7 ps, 2.2%; branch 3 at q = (0, 0, 1/7), ×2, 14 cm⁻¹, 2.6 km/s, 3.9 ps, 1.7%; branch 1 at q = (1/11, 0, 0), ×6, 12 cm⁻¹, 1.7 km/s, 1.2 ps, 1.0%; branch 2 at q = (1/11, 1/11, 0), ×6, 22 cm⁻¹, 1.8 km/s, 1.7 ps, 1.0%; branch 2 at q = (2/11, 0, 0), ×6, 24 cm⁻¹, 1.6 km/s, 1.9 ps, 0.9%; branch 3 at q = (1/11, 0, 1/7), ×6, 27 cm⁻¹, 2.5 km/s, 0.51 ps, 0.7%; branch 1 at q = (1/11, 1/11, 1/7), ×6, 20 cm⁻¹, 1.8 km/s, 1.3 ps, 0.7%. The modes nearest Γ also stand for the longer waves that the mesh misses, so their shares, and those of the lowest frequencies, depend on the mesh. The four-phonon rates are sampled at random, so the lifetime and share of a mode that is scattered mostly that way can be far off.", "It would be 81% higher without four-phonon scattering, the same with one isotope of each element, and the same by relaxation times. Tunnelling between modes gives 78% of it, or 0.39 W/(m K), which is left out of the shares of the heat above. In grains of 100 nm, whose walls scatter every phonon, it is 0.50 W/(m K), or 100% as much. That includes 0.39 W/(m K) of tunnelling, which was calculated again with the walls' scattering added to the modes' widths. Of the heat in those grains, tunnelling aside, half is carried below 58 cm⁻¹ and nine tenths below 299, and the lowest three branches carry 41%. With tunnelling, the conductivity within such a grain is 0.51 W/(m K) along a, 0.51 along b and 0.48 along c. Tunnelling isn't calculated again for the mean values without four-phonon scattering and with one isotope of each element, but is held at 0.39 W/(m K).", "By the fitted force constants, the lowest optical mode at Γ is 23 cm⁻¹, with 56% of its kinetic energy on O (49% on O2), 27% on Cs and 13% on Tl; and the lowest mode of the waves that double the cell, at A, is 16 cm⁻¹, moving the atoms mostly perpendicular to c, with 49% of its kinetic energy on O (49% on O2), 40% on Tl and 11% on S. Under 40 cm⁻¹ the fit can be off by tens of cm⁻¹, and can hide a weak instability. A mode can be low because its atoms are heavy, so these shares needn't show which atom is held most loosely.", "At 300 K its phonons are strongly damped. Heat then also shifts their frequencies, which is left out, and can change the value by a third or more. The widths and the four-phonon share may be too high, and the conductivity too low, since the crystal has stiff bonds, with phonons up to 1252 cm⁻¹, and where such bonds swing, as in a molecular ion, this method can overstate four-phonon scattering.", "A separate calculation of its harmonic spectrum, by frozen waves, found no imaginary mode at its own wavevectors."]}, "run_times": {"this_property": ["Drawing of randomly displaced supercells: 2 s on 4 vCPUs (AMD EPYC).", "r²SCAN single point, 120 runs: from 6 s (36 atoms, 6 k-points) to 84 s (60 atoms, 4 k-points) on 4 vCPUs, summing to 44 min.", "r²SCAN single point, 2 runs: 5 s (60 atoms, 6 k-points) and 6 s (48 atoms, 2×2×2 k-mesh) on 16 vCPUs (AMD EPYC).", "r²SCAN DFPT permittivity and Born charges with their ground state (12 atoms, 75 k-points, further k-points of its own for the field's response): 57 s on 4 vCPUs (Intel Xeon Platinum 8488C).", "phono3py and FourPhonon, phonon Boltzmann transport with three-phonon scattering and randomly sampled four-phonon processes, after a fit of force constants to given forces (12 atoms, 847 three-phonon q-points): 5.6 min on 16 vCPUs (Intel Xeon).", "Together these used 4.5 vCPU-hours."]}}